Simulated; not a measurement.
{"material": "amorphous SiO₂/largely crystalline HfO₂ with an oxide layer of 75% La and 25% Al", "family": "dipole layers between amorphous silica and largely crystalline hafnia", "design": {"dopant": "La", "codopant": "Al", "share": 25}, "added_cations_1e14_per_cm2": {"Al": 1.81, "La": 5.44}, "method": "Learned potentials made this structure. NEP89 quenched the two films, and PET-MAD relaxed them, and then, with every mass set to 25 u, melted the middle of the stack at 5000 K, held it at 3200 K for 4.5 ps, cooled it to 1400 K in 9 ps and then to 100 K, and relaxed it. r²SCAN at 500 eV (PAW, Γ point, dipole correction) then relaxed it for up to 12 steps, towards 0.12 eV/Å. Atoms tagged 0 stayed where the potentials put them, and those tagged 2 moved as one body. The undoped stacks' and crystalline oxides' values were calculated beforehand in the DFT code, with the same PAW files. A threshold shift is the vacuum step of a blank, which is the same stack with a layer of HfO₂, less this stack's.", "check_against_measurements": "This method missed its check: for six elements, differences between mean shifts were 0.32 V off, where 0.25 was allowed and predicting no change gives 0.44. That supports a large change's direction, and not its size. The other quantities are unchecked. Measured with Al alone, in other stacks: +40 mV for each 10¹⁴/cm² (Suarez-Segovia et al., IEEE Electron Device Letters), and +0.12 V for 0.56 nm of its oxide (Zheng et al., IEEE Transactions on Electron Devices, 2022).", "limits": "There is no silicon channel, gate metal or fixed charge, and the layer was put at the interface by hand. The potentials have no explicit long-range electrostatics. PET-MAD's energies favour large dipoles more than r²SCAN's do, so it probably exaggerates differences between layers. The slab's free faces can set its gap. The melt's height is fixed by an assumed volume for each oxide, which the added thickness mostly repeats.", "note": "This is one small glass. Its step scatters from glass to glass by 0.6 to 1.2 V, depending on the layer, so only the mean of many is a prediction. A state's shares are as the DFT code divides it among the atoms, and another division would give other shares.", "zero_of_the_shifts": "The blank only adds HfO₂ to HfO₂, which should shift nothing, yet its vacuum step lies 0.26 ± 0.05 V from that of the stack with no layer, for an unknown cause. So the zero of these shifts is unsure by about that much, and those from the blank were mostly more negative than the measured ones.", "threshold_shift_of_all_cells_V": {"mean": -0.486, "standard_error": 0.073, "cells": 128, "mean_from_the_stack_with_no_layer": -0.221}, "r2SCAN": {"vacuum_step_hafnia_less_silica_eV": -1.138, "slab_gap_eV": 4.3, "highest_filled_state_shares": {"O": 0.95, "Si": 0.02, "Hf": 0.0, "Al": 0.0, "La": 0.03}, "lowest_empty_state_shares": {"O": 0.4, "Si": 0.0, "Hf": 0.59, "Al": 0.0, "La": 0.01}, "threshold_shift_V": -0.381, "largest_force_left_eV_per_angstrom": 0.062, "dopants": {"Al": {"effective_coordination_number": 3.97, "oxygen_bond_angstrom": 1.777, "share_of_its_oxygens_on_Si": 0.14, "share_of_its_oxygens_on_Hf": 0.71}, "La": {"effective_coordination_number": 4.53, "oxygen_bond_angstrom": 2.349, "share_of_its_oxygens_on_Si": 0.64, "share_of_its_oxygens_on_Hf": 0.32}}, "Si_O_Si_bridges": 40, "oxygens_on_one_Si": 16, "O_O_bonds": 0}, "structure_from_the_learned_potentials": {"cell_angstrom": [10.5, 10.5, 30.0], "elements": "O Si O Si O O O Si O O Si Si O O Si Si O Si O Si O O O O O O Si O O Si Si O Si O O O O O O O O O Si O Si Si Si Si O O O O O O O O Si Si O O O O Si Si O O Si O O O O Si O O Hf O Hf O O O O O O O Hf Hf O Hf O O O O O O O O O O O Hf O Hf O O O Hf Hf O Hf O Hf O O O O Hf O O O O O Hf Hf Hf O Hf O Hf O O O O O Hf Hf O Hf Hf Hf O Hf O Hf O Al La La Al La O O La O O O O O O O La O La O O", "tags": "10011010111001110001011000111001110010000001100101111000100010110011111012112111111111122212211122222221211122212221212122211111222121122221112211111111111111111111", "positions_angstrom": [[5.452, 1.433, 12.392], [8.084, 5.656, 6.926], [2.458, 1.23, 8.123], [0.558, 1.41, 12.376], [3.891, 5.763, 10.138], [4.621, 7.228, 5.832], [2.57, 3.279, 10.13], [8.967, 0.831, 7.511], [5.64, 8.873, 13.231], [5.478, 7.96, 10.68], [3.429, 4.413, 10.94], [7.81, 8.662, 7.128], [7.625, 8.585, 8.761], [8.539, 7.035, 10.981], [2.236, 6.583, 12.424], [6.455, 9.03, 9.877], [8.011, 5.58, 8.555], [2.859, 3.557, 6.094], [8.404, 7.239, 6.6], [6.532, 7.942, 16.955], [5.014, 1.647, 7.569], [8.938, 8.365, 13.196], [9.605, 2.08, 11.898], [6.356, 9.006, 6.496], [0.539, 3.223, 8.291], [4.599, 8.04, 8.295], [5.891, 2.651, 11.508], [9.196, 4.484, 10.567], [6.056, 6.308, 12.836], [5.016, 5.669, 6.246], [3.93, 6.607, 8.721], [7.388, 9.474, 11.131], [1.222, 7.401, 9.539], [2.516, 4.974, 12.199], [9.648, 1.973, 6.562], [4.716, 5.544, 7.823], [1.081, 0.839, 10.866], [10.43, 6.488, 9.279], [6.643, 5.344, 6.162], [5.637, 10.237, 9.085], [2.336, 6.854, 8.479], [2.965, 3.714, 7.705], [6.07, 1.26, 8.716], [7.285, 3.364, 11.969], [5.258, 7.64, 12.311], [10.417, 3.417, 6.772], [4.815, 8.59, 6.766], [8.673, 8.606, 11.625], [9.85, 0.458, 8.805], [9.875, 9.485, 11.098], [6.525, 6.881, 15.771], [1.366, 2.564, 13.169], [1.584, 7.217, 11.104], [3.967, 4.629, 5.499], [7.546, 1.38, 8.069], [0.984, 8.976, 9.37], [8.14, 4.488, 16.373], [3.644, 0.997, 6.98], [3.87, 9.921, 6.55], [9.304, 4.615, 6.542], [4.738, 3.818, 11.664], [1.226, 3.705, 5.79], [9.01, 5.914, 9.83], [8.898, 3.533, 11.868], [8.76, 9.914, 6.723], [3.258, 1.998, 5.734], [0.219, 10.262, 9.983], [9.346, 5.382, 15.714], [5.994, 2.298, 9.926], [9.424, 4.41, 13.125], [0.537, 0.153, 13.414], [2.073, 2.758, 8.657], [1.46, 5.159, 20.605], [3.208, 9.111, 22.68], [8.614, 3.635, 19.003], [8.36, 7.755, 20.778], [1.455, 7.997, 22.965], [1.487, 7.681, 20.765], [1.413, 10.417, 20.536], [10.274, 2.36, 18.886], [6.623, 10.208, 18.832], [8.332, 5.176, 20.446], [4.972, 2.481, 20.787], [10.144, 7.663, 18.92], [3.157, 1.069, 20.376], [3.176, 6.341, 20.373], [4.927, 10.458, 20.688], [10.206, 0.084, 24.068], [8.454, 4.182, 24.494], [4.953, 4.181, 24.501], [1.654, 4.06, 16.857], [8.457, 1.376, 24.443], [1.458, 9.436, 24.492], [3.106, 4.987, 18.815], [4.993, 7.702, 20.817], [5.72, 0.999, 15.57], [10.205, 9.112, 22.679], [8.454, 9.434, 24.494], [4.955, 6.624, 24.444], [3.207, 5.331, 24.07], [10.202, 1.334, 22.483], [3.208, 0.081, 24.071], [1.452, 6.626, 24.437], [8.691, 3.011, 16.851], [1.451, 1.377, 24.44], [10.21, 1.017, 20.366], [10.21, 6.267, 20.35], [10.238, 4.874, 18.84], [6.706, 0.082, 24.07], [3.208, 3.862, 22.679], [8.454, 2.746, 22.968], [8.42, 2.469, 20.773], [6.702, 3.863, 22.68], [3.207, 1.335, 22.488], [4.956, 9.433, 24.497], [1.396, 3.689, 19.082], [6.7, 6.585, 22.488], [3.256, 7.65, 18.87], [6.703, 9.113, 22.678], [1.469, 2.458, 20.82], [10.205, 6.584, 22.484], [8.454, 7.997, 22.968], [6.704, 5.331, 24.072], [1.404, 8.935, 18.996], [5.176, 5.172, 20.14], [8.526, 8.991, 19.068], [8.443, 10.436, 20.545], [4.843, 9.05, 19.21], [1.458, 4.184, 24.494], [3.207, 6.585, 22.486], [4.959, 1.376, 24.446], [6.66, 2.457, 18.769], [8.457, 6.623, 24.438], [4.879, 3.577, 18.906], [6.749, 6.391, 20.389], [10.206, 3.86, 22.679], [4.955, 7.995, 22.969], [1.457, 2.746, 22.966], [10.206, 5.332, 24.067], [7.855, 8.93, 16.941], [6.669, 1.11, 20.406], [3.197, 2.442, 18.871], [4.954, 2.745, 22.971], [6.704, 1.337, 22.486], [3.099, 5.009, 17.065], [5.102, 5.206, 14.742], [0.71, 8.874, 14.683], [3.273, 8.164, 16.394], [0.743, 4.261, 14.592], [4.637, 4.125, 16.925], [2.97, 9.063, 14.896], [8.193, 6.299, 13.818], [3.68, 7.278, 12.64], [5.003, 8.646, 17.021], [1.636, 8.599, 17.014], [3.379, 6.401, 16.059], [7.538, 4.976, 17.825], [1.254, 6.66, 13.707], [7.071, 4.321, 15.147], [4.481, 0.14, 13.945], [10.141, 10.156, 18.681], [7.333, 0.987, 16.779], [3.207, 10.163, 18.832], [6.624, 7.55, 18.632]]}, "structure_after_r2SCAN": {"cell_angstrom": [10.5, 10.5, 30.0], "elements": "O Si O Si O O O Si O O Si Si O O Si Si O Si O Si O O O O O O Si O O Si Si O Si O O O O O O O O O Si O Si Si Si Si O O O O O O O O Si Si O O O O Si Si O O Si O O O O Si O O Hf O Hf O O O O O O O Hf Hf O Hf O O O O O O O O O O O Hf O Hf O O O Hf Hf O Hf O Hf O O O O Hf O O O O O Hf Hf Hf O Hf O Hf O O O O O Hf Hf O Hf Hf Hf O Hf O Hf O Al La La Al La O O La O O O O O O O La O La O O", "tags": "10011010111001110001011000111001110010000001100101111000100010110011111012112111111111122212211122222221211122212221212122211111222121122221112211111111111111111111", "positions_angstrom": [[5.474, 1.463, 12.478], [8.084, 5.656, 6.926], [2.458, 1.23, 8.123], [0.554, 1.446, 12.303], [3.888, 5.734, 10.124], [4.621, 7.228, 5.832], [2.564, 3.262, 10.132], [8.967, 0.831, 7.511], [5.483, 8.927, 13.164], [5.413, 7.98, 10.637], [3.402, 4.409, 10.932], [7.81, 8.662, 7.128], [7.625, 8.585, 8.761], [8.525, 7.015, 10.961], [2.176, 6.591, 12.397], [6.431, 9.02, 9.858], [8.011, 5.58, 8.555], [2.859, 3.557, 6.094], [8.404, 7.239, 6.6], [6.271, 7.608, 16.577], [5.014, 1.647, 7.569], [8.832, 8.372, 13.174], [9.599, 2.093, 11.827], [6.356, 9.006, 6.496], [0.539, 3.223, 8.291], [4.599, 8.04, 8.295], [5.867, 2.628, 11.508], [9.228, 4.444, 10.455], [6.004, 6.306, 12.663], [5.016, 5.669, 6.246], [3.93, 6.607, 8.721], [7.357, 9.462, 11.114], [1.217, 7.404, 9.516], [2.484, 4.98, 12.184], [9.648, 1.973, 6.562], [4.716, 5.544, 7.823], [1.09, 0.817, 10.83], [10.43, 6.488, 9.279], [6.643, 5.344, 6.162], [5.637, 10.237, 9.085], [2.336, 6.854, 8.479], [2.965, 3.714, 7.705], [6.07, 1.26, 8.716], [7.266, 3.372, 11.836], [5.187, 7.653, 12.268], [10.417, 3.417, 6.772], [4.815, 8.59, 6.766], [8.634, 8.585, 11.592], [9.85, 0.458, 8.805], [9.85, 9.465, 11.087], [6.268, 6.499, 15.453], [1.452, 2.576, 13.008], [1.6, 7.242, 11.063], [3.967, 4.629, 5.499], [7.546, 1.38, 8.069], [0.984, 8.976, 9.37], [7.861, 4.164, 16.066], [3.644, 0.997, 6.98], [3.87, 9.921, 6.55], [9.304, 4.615, 6.542], [4.69, 3.792, 11.703], [1.226, 3.705, 5.79], [9.014, 5.909, 9.812], [8.872, 3.534, 11.756], [8.76, 9.914, 6.723], [3.258, 1.998, 5.734], [0.202, 10.243, 9.976], [9.083, 5.14, 15.587], [5.897, 2.27, 9.932], [9.349, 4.439, 12.992], [0.46, 0.239, 13.371], [2.073, 2.758, 8.657], [1.233, 4.789, 20.168], [2.97, 8.714, 22.237], [8.379, 3.234, 18.62], [8.12, 7.373, 20.334], [1.217, 7.599, 22.523], [1.259, 7.298, 20.341], [1.179, 10.035, 20.12], [10.061, 1.982, 18.452], [6.381, 9.832, 18.399], [8.118, 4.783, 20.066], [4.729, 2.092, 20.349], [9.907, 7.284, 18.498], [2.928, 0.703, 19.929], [2.97, 5.962, 19.951], [4.69, 10.074, 20.274], [9.968, -0.314, 23.625], [8.217, 3.784, 24.052], [4.716, 3.783, 24.059], [1.474, 3.777, 16.525], [8.219, 0.978, 24.0], [1.22, 9.038, 24.049], [2.924, 4.607, 18.431], [4.765, 7.31, 20.386], [5.101, 0.833, 15.475], [9.967, 8.714, 22.236], [8.216, 9.036, 24.051], [4.717, 6.226, 24.002], [2.969, 4.934, 23.628], [9.965, 0.936, 22.041], [2.97, -0.317, 23.628], [1.214, 6.228, 23.994], [8.391, 2.665, 16.493], [1.214, 0.979, 23.998], [9.986, 0.632, 19.921], [9.968, 5.882, 19.916], [9.986, 4.487, 18.429], [6.468, -0.316, 23.628], [2.97, 3.464, 22.237], [8.216, 2.348, 22.526], [8.19, 2.067, 20.349], [6.464, 3.465, 22.238], [2.969, 0.937, 22.046], [4.718, 9.035, 24.055], [1.171, 3.332, 18.66], [6.462, 6.188, 22.046], [3.034, 7.265, 18.451], [6.465, 8.715, 22.236], [1.242, 2.071, 20.383], [9.967, 6.186, 22.041], [8.216, 7.599, 22.525], [6.466, 4.933, 23.63], [1.173, 8.548, 18.614], [4.966, 4.772, 19.742], [8.293, 8.624, 18.638], [8.212, 10.05, 20.104], [4.604, 8.679, 18.805], [1.22, 3.786, 24.051], [2.969, 6.187, 22.044], [4.721, 0.978, 24.004], [6.426, 2.049, 18.35], [8.219, 6.225, 23.995], [4.675, 3.2, 18.469], [6.535, 5.985, 19.939], [9.969, 3.462, 22.236], [4.718, 7.597, 22.526], [1.219, 2.348, 22.524], [9.968, 4.934, 23.624], [7.596, 8.586, 16.496], [6.428, 0.712, 19.964], [2.982, 2.073, 18.426], [4.717, 2.347, 22.528], [6.466, 0.939, 22.044], [2.944, 4.707, 16.698], [4.9, 4.832, 14.28], [0.453, 8.862, 14.554], [3.053, 7.831, 15.988], [0.662, 4.294, 14.404], [4.439, 3.808, 16.505], [2.741, 8.909, 14.621], [8.046, 6.262, 13.765], [3.633, 7.23, 12.616], [4.754, 8.297, 16.628], [1.414, 8.185, 16.644], [3.136, 6.061, 15.621], [7.196, 4.578, 17.526], [1.084, 6.663, 13.576], [6.889, 4.022, 14.771], [4.037, 0.114, 13.678], [9.924, 9.773, 18.243], [6.956, 0.655, 16.273], [2.968, 9.784, 18.415], [6.394, 7.2, 18.218]]}, "run_times": ["melt and quench of 2 cells with the learned potential PET-MAD, 64 runs (164 atoms): 2,437 to 4,564 s each on 4 vCPUs (AMD EPYC, Intel Xeon).", "r²SCAN relaxation, 128 runs (164 atoms): 139 to 1,220 s each on 16 vCPUs (AMD EPYC, Intel Xeon).", "HSE06 single point, 4 runs (164 atoms): 522 to 1,167 s each on 16 vCPUs (AMD EPYC, Intel Xeon)."]}